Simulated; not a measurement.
{"title": "Selective deposition: TiCl₄ [titanium tetrachloride] on a layer of the inhibitor aniline on bare Ru(0001)", "layer": {"each_molecule_binds_by": "aniline → C₆H₆N* + ½ H₂", "molecules_in_the_full_cell": 3, "molecules_per_nm2": 1.9, "note": "The layer is taken as given here, whether or not it would form and last at a process's temperature."}, "notation": "A star marks what is bound to the surface, and an inhibitor's group is written as its formula in square brackets.", "series": [{"series": "Selective deposition: TiCl₄ [titanium tetrachloride] on a layer of aniline on each surface", "what_changes": "the surface"}, {"series": "Selective deposition: each precursor on a layer of aniline on bare Ru(0001)", "what_changes": "the precursor"}, {"series": "Selective deposition: TiCl₄ [titanium tetrachloride] on a layer of each inhibitor on bare Ru(0001)", "what_changes": "the inhibitor"}], "method": {"slab": "The slab was cut from the bulk crystal, with 4 atomic layers. The lowest 2 are held at the bulk's places. Its pattern was then repeated in a wider cell. Learned potentials proposed the layer's packing. For this record DFT relaxed all but the 50 held atoms of the slab's 139 (Ru₁₀₀C₁₈H₁₈N₃), in a periodic cell of 13.49 by 13.49 Å at 120° (1.57 nm²) that is 25 Å high. Those atoms and that height are the full layer's.", "dft": "Plane-wave PAW DFT, with a cutoff of 510 eV (around which the plane waves fade out), a 2×2 mesh of k-points shifted from Γ by 0.5 and 0.5 of a step, Gaussian smearing of 0.2 eV and a dipole correction. Each gas is one molecule in a box, at the same cutoff. Structures were converged on r²SCAN+rVV10's own forces, to 0.05 eV/Å, or at worst 0.1, unless a doubt says otherwise, by our optimiser, in which a learned potential only chooses the next point. Each energy is then a single point with a search for lower electronic states, magnetic ones included. The values in optB88-vdW and rev-vdW-DF2 are such single points on r²SCAN+rVV10's structures, and not those methods' own minima or saddles.", "search": "The structures were proposed by the potential PET-MAD (PET-MAD-S 1.6, learned from r²SCAN without spin), with D3(BJ) added. For binding, the whole precursor was dropped on the layer from up to 32 starts, and the lowest were briefly annealed with the layer. A reaction's own start counts as bound too, unless the potential's way in to it has a hump that would hinder it. A lower start behind such a hump is noted, or listed as a reaction if it binds by over 1.8 eV. Each search's energies count from the lowest, in DFT, of a few forms of the layer alone, among them any lower one that it had itself made. These reactions were searched, unless a note says otherwise: the sort that is fastest on the clean face and up to two others, at the roomiest places that the layer leaves, and the likeliest of a few sorts of attack on the inhibitor. For each, the precursor was lowered into the layer from up to 32 starts, held with its bonds half made, and annealed. The lowest structures were climbed to saddles, or scanned along those bonds. Where the top was low, the precursor was also drawn back out by stages, to look for a higher point on its way in. DFT then converged the best path's top and its products, but didn't follow the path between them. A saddle has a negative curvature in DFT along the reacting bonds, and may have soft unstable motions besides. Where none was reached, the top is a structure that springs held, without the springs' energy, which can lie above or below the true saddle. Where the way in has a top too, the values are for the one whose free energy at 500 K is estimated to be higher, and each rate takes whichever is higher by its own method and temperature. A second learned potential also annealed some of the best structures, and its structure is used where DFT found that clearly lower. A lower pose or path, or another reaction altogether, may exist.", "warnings": "The optimiser's points go through the program's interface for dynamics, which can warn of a trajectory's energy whenever the search jumps to an unrelated structure. A real change of electronic state at a given structure shows against its single point, and is then listed as a doubt.", "states": "All of these are r²SCAN+rVV10's, unless a key names another method. An atom's number is its place in the cell, and a bonded neighbour is any atom within about 1.3 times the sum of the covalent radii, which at a saddle can be a mere contact. Energies count from the surface before the step, with any arriving gas far away. The dipole is the whole cell's, and is positive where its positive end is on top. The room above a site is the mean distance to the inhibitors' nearest heavy atom from points 1.5, 3 and 4.5 Å above it, each counted up to 6 Å. Positions are those of the precursor and the atoms that hold it, with the vacuum along +z.", "rates": "Rates are by transition-state theory, from each named method's energies on r²SCAN+rVV10's structures, with a value for each temperature. The spread is the range of the methods' logarithms. rev-vdW-DF2 and optB88-vdW are close kin, so their agreement shows little. Gases are ideal, with their translation, rigid rotation, symmetry number and spin. Vibrations from the clean face are r²SCAN+rVV10's harmonic ones for the same sort of state without the inhibitor, so they leave out any entropy that crowding takes. Estimated vibrations come from a rule of ours, which turns a gas's rigid motions into soft vibrations and is fitted to calculated ones, so their prefactors are only typical ones. On 919 calculated states, most of them outside that fit, it misses the free energy's thermal part by 12% on average (about 13-fold in a rate at 280 °C), and by far more with bulky ligands, so it's shifted to match a like calculated state where there is one. Every site is taken to cover 0.2 nm², to match the calculated one, to ignore its neighbours and to trap each molecule that strikes it while it's empty. Desorption follows from that by detailed balance. “At once” marks a constant over kT/h, about 10¹³ s⁻¹, where this theory fails and no spread is given. A reaction's rate is how fast an unreacted site is converted for good, if that were its only reaction. A product can fall back until its by-product leaves, or until a further step uses it up, which is assumed to take a second. Only the time that a site spends unreacted is counted, so a rate can exceed that step's. A reaction with no barrier, whose product lies below the bound molecule, is taken straight from the gas, with no wait as that molecule, so its rate is an upper limit. The rate includes the wait for a molecule, so it can't exceed the collisions, and methods that all reach that limit may still differ on the barrier. Tunnelling, other conformers and a weakly bound molecule's free gliding are left out, so the spread isn't the whole error. These are single steps on an ideal face, and not rates of growth."}, "known_errors": ["This method's transition states missed our check against measurements: r²SCAN+rVV10 put 18 of 19, mostly of small molecules on silicon and metals, lower against the gas than experiments do, and was off by 0.38 eV on average (76% of their mean size, or 3.7 decades in a rate at 250 °C), and rev-vdW-DF2 by 0.30 eV (59%). A second check judged r²SCAN+rVV10's mean errors by pass marks that we fixed beforehand. Its measurements are mostly of small molecules, and its desorptions mostly of weakly bound ones, near 200 K. The 55 free-energy barriers to desorption from metals were 22% off, mostly too high, which passes, but is no better than guessing one value for all (rev-vdW-DF2 was 30% off, mostly too low, and misses). Without Au and Ag r²SCAN+rVV10's error is 32%, which would miss. The 31 on bare oxides and graphite were 18% off, which passes (rev-vdW-DF2 was 29% off, and misses). The 20 prefactors of desorption were 1.5 decades off, mostly too high, which only just passes, but is no better than guessing one value for all. The 16 free-energy barriers to a first reaction on metals were 26% off, mostly too low, which misses (rev-vdW-DF2 was 26% off, mostly too low, and misses). The 14 free-energy barriers to a layer's decomposition on metals were 51% off, mostly too high, which misses, and is no better than guessing one value for all (rev-vdW-DF2 was 50% off, and misses). The worst was four times too high, in a perfect layer that left its fragments no free site, and 3 more layers gave no value. The 10 chances that a precursor reacts at a collision were 4.2 decades off, too high in 8, which misses, and is no better than guessing one value for all (rev-vdW-DF2 was 4.0 decades off, too high in 8, and misses). About half of those references are our estimates from the dose that saturates a face, whereas the calculation is for its best site. The 12 chances that H₂ or CH₄ reacts at a collision with a metal were 1.6 decades off, too high in 12, which passes (rev-vdW-DF2 was 1.0 decades off, too high in 10, and passes). The 43 full layers' densities were 27% off, which misses. On metals the outcome was right for 42 of 43 molecules that react on heating, and 18 of 27 that leave whole, which misses. Another 5 of its slowest cases hadn't ended. No rate was checked for a precursor of Mo, Ru or Hf, on a native oxide, or for any precursor on a layer.", "The layer is one packing in a small periodic cell, on an ideal slab, and a missing molecule repeats in every cell. A real layer has a range of gaps, and boundaries and dirt, and can spread aside to make room. A co-reactant can also change it, as by hydrolysing a silane's remaining ligands. So these numbers don't say whether a real film grows. No barrier in a layer has been checked against a measurement.", "Forty cases on layers were searched again, from another seed and with twice the effort. In r²SCAN+rVV10, 76 bound states moved by 0.06 eV on average (5% of the binding), and three were lower by 0.2 to 0.9 eV. 126 reactions' tops moved by 0.15 eV (13% of their mean distance from the gas's level): 12 were lower by 0.2 to 1.3 eV, and 14 higher by 0.2 to 1.0. So the fastest rate at 250 °C moved over a hundredfold on 17 of 75 faces. Both searches share their potentials and their rules for sites, and can miss the same path.", "Outside the rates, energies are electronic ones, extrapolated to no smearing, with no zero-point, thermal or entropy terms and no spin–orbit coupling. They hold for this slab and coverage, and the slab's size wasn't varied for this case.", "These are calculated steps on ideal slabs, and no forecast of whether or where a film grows, even where the methods agree. A rule that we built on such steps called 22 of 50 published cases of selective deposition rightly (44%), where always saying “no selectivity” gets 25."], "on_the_full_layer": {"the_layer_alone": {"room_above_the_roomiest_site_Å": 3.2, "work_function_eV": 3.72, "dipole_e_Å": 1.22}, "binding": {"value": {"quantity": "adsorption energy of the whole precursor, which is negative where it binds", "eV": {"r²SCAN+rVV10": -2.79, "optB88-vdW": -2.26, "rev-vdW-DF2": -2.26}, "agreement": "The slab's 3 methods with dispersion agree on the sign, and span 0.53 eV, or 19% of r²SCAN+rVV10's value."}, "held_by": "bonding of its Ti to the face's Ru, bonding of its Cl to the face's Ru and hydrogen bonding of its Cl to an inhibitor's H", "shortest_distances_Å": {"its Cl to the face's Ru": 2.47, "its Ti to the face's Ru": 2.32}, "height_of_its_Ti_above_the_undisturbed_layer's_highest_heavy_atom_Å": 0.0, "bader_charge_of_the_bound_molecule_e": -0.74}, "reactions": [{"sort": "scission of its Ti–Cl bond", "equation": "TiCl₄ → TiCl₃* + Cl*", "outcome": "DFT converged a saddle, which in the learned potential leads from the whole precursor to the products. On the way in between the inhibitors, the potential found no hump that lay above both its own top of the reaction and a level 1.1 eV under the gas.", "values": [{"quantity": "energy of the saddle, from the layer and the gas apart", "eV": {"r²SCAN+rVV10": -2.76, "optB88-vdW": -2.2, "rev-vdW-DF2": -2.21}, "agreement": "The slab's 3 methods with dispersion agree on the sign, and span 0.56 eV, or 20% of r²SCAN+rVV10's value."}, {"quantity": "barrier, from the bound precursor to the saddle", "eV": {"r²SCAN+rVV10": 0.04, "optB88-vdW": 0.06, "rev-vdW-DF2": 0.05}, "agreement": "The slab's 3 methods with dispersion span 0.02 eV, about a value near zero."}, {"quantity": "that top less the same reaction's on the clean face, each from its own reactants apart, in its own cell and at its own best site, which needn't be the same one", "eV": {"r²SCAN+rVV10": 0.57, "optB88-vdW": 0.48, "rev-vdW-DF2": 0.56}, "agreement": "The slab's 3 methods with dispersion agree on the sign, and span 0.09 eV, or 16% of r²SCAN+rVV10's value."}, {"quantity": "reaction energy with all the products on the surface, from the layer and the gas apart", "eV": {"r²SCAN+rVV10": -2.91, "optB88-vdW": -2.32, "rev-vdW-DF2": -2.36}, "agreement": "The slab's 3 methods with dispersion agree on the sign, and span 0.59 eV, or 20% of r²SCAN+rVV10's value."}], "states": [{"state": "the reaction's top", "energy_eV": -2.76, "lengths_Å": {"Ti140–Cl141": 2.86, "Cl141–Ru98": 2.46}, "height_of_its_Ti_above_the_undisturbed_layer's_highest_heavy_atom_Å": 0.0, "bonded_neighbours_Å": {"Ru98": "Cl141 2.46, 9 Ru at 2.56 to 2.74", "Ti140": "Ru97 2.28, Ru77 3.10, Ru76 3.28, Cl143 2.29, Cl142 2.30, Cl144 2.41, Cl141 2.86", "Cl141": "Ru98 2.46, Ru93 2.60, Ru94 2.81, Ti140 2.86"}, "bader_charges_e": {"Ru98": 0.08, "Ti140": 1.7, "Cl141": -0.6}, "work_function_eV": 4.3, "dipole_e_Å": 0.69}, {"state": "the products on the surface", "energy_eV": -2.91, "lengths_Å": {"Ti140–Cl141": 3.65, "Cl141–Ru98": 2.53}, "height_of_its_Ti_above_the_undisturbed_layer's_highest_heavy_atom_Å": 0.0, "bonded_neighbours_Å": {"Ru98": "Cl141 2.53, 9 Ru at 2.57 to 2.75", "Ti140": "Cl143 2.27, Cl142 2.30, Cl144 2.33, Ru97 2.28, Ru76 3.02, Ru77 3.03", "Cl141": "Ru94 2.46, Ru98 2.53, Ru93 2.54"}, "bader_charges_e": {"Ru98": 0.08, "Ti140": 1.67, "Cl141": -0.55}, "work_function_eV": 4.22, "dipole_e_Å": 0.76}], "positions_Å": {"the reaction's top": "Ru76 5.41 12.40 12.32; Ru77 2.70 12.48 12.38; Ru93 2.67 7.81 12.29; Ru94 0.03 7.81 12.27; Ru96 6.72 10.13 12.30; Ru97 4.04 10.07 12.31; Ru98 1.35 10.10 12.29; Ti140 3.83 10.55 14.52; Cl141 1.55 8.83 14.40; Cl142 2.69 12.51 14.90; Cl143 3.99 9.44 16.53; Cl144 6.14 11.24 14.57"}}, {"sort": "the reaction of a pose as DFT relaxed it", "equation": "TiCl₄ → its products* (Ti–Cl parted)", "outcome": "A pose that the learned potential had reached from the gas, with springs keeping the precursor whole, reacted as DFT relaxed it. No barrier before that pose was searched for.", "values": [{"quantity": "reaction energy with all the products on the surface, from the layer and the gas apart", "eV": {"r²SCAN+rVV10": -2.69, "optB88-vdW": -2.09, "rev-vdW-DF2": -2.16}, "agreement": "The slab's 3 methods with dispersion agree on the sign, and span 0.60 eV, or 22% of r²SCAN+rVV10's value."}], "states": [{"state": "the products on the surface", "energy_eV": -2.69, "height_of_its_Ti_above_the_undisturbed_layer's_highest_heavy_atom_Å": 0.1, "bonded_neighbours_Å": {"Ti140": "N101 1.97, Cl142 2.24, Cl144 2.31, Cl143 2.57, Ru77 2.49, Ru78 2.76, Ru82 3.09"}, "bader_charges_e": {"Ti140": 1.78}, "work_function_eV": 4.36, "dipole_e_Å": 0.64}]}], "not_searched": ["No further reaction was searched, since in the learned potential the precursor reacts freely with the face itself."], "rates": {"celsius": [150, 250, 350], "gas_pressure_Pa": 10, "log10_collisions_with_a_site_per_second": [4.3, 4.2, 4.2], "the_whole_molecule": {"vibrations": "estimated", "entropy_of_adsorption_J_per_mol_K_at_250_C_and_1_bar": -183, "desorption": {"log10_prefactor_per_second_at_250_C": 17.5, "arrhenius_activation_energy_eV_at_250_C": {"r²SCAN+rVV10": 2.74, "rev-vdW-DF2": 2.21, "optB88-vdW": 2.2}, "log10_rate_constant_per_second": {"r²SCAN+rVV10": [-15.1, -8.8, -4.6], "rev-vdW-DF2": [-8.8, -3.7, -0.3], "optB88-vdW": [-8.7, -3.7, -0.3], "spread": [6.4, 5.1, 4.3]}}, "log10_share_of_sites_taken_if_it_did_not_react": {"r²SCAN+rVV10": [0.0, 0.0, 0.0], "rev-vdW-DF2": [0.0, 0.0, 0.0], "optB88-vdW": [0.0, 0.0, 0.0], "spread": [0.0, 0.0, 0.0]}}, "reactions": [{"equation": "TiCl₄ → TiCl₃* + Cl*", "note": "By r²SCAN+rVV10 at 150 °C its product mostly falls back, so its rate rests on the assumed further step, and would be higher if that is quicker.", "vibrations": "from the clean face and estimated", "over_its_transition_state_from_the_bound_molecule": {"log10_prefactor_per_second_at_250_C": 13.1, "arrhenius_activation_energy_eV_at_250_C": {"r²SCAN+rVV10": 0.08, "rev-vdW-DF2": 0.09, "optB88-vdW": 0.1}, "log10_rate_constant_per_second": {"r²SCAN+rVV10": [12.1, 12.3, 12.4], "rev-vdW-DF2": [12.0, 12.2, 12.3], "optB88-vdW": [11.8, 12.1, 12.2], "spread": [0.3, 0.2, 0.2]}}, "log10_reverse_rate_constant_per_second": {"r²SCAN+rVV10": [10.4, 10.7, 10.9], "rev-vdW-DF2": [10.4, 10.8, 11.0], "optB88-vdW": [10.7, 11.0, 11.2], "spread": [0.3, 0.3, 0.3]}, "log10_rate_of_first_reaching_its_product_per_site_per_second": {"r²SCAN+rVV10": [4.3, 4.2, 4.2], "rev-vdW-DF2": [4.3, 4.2, 4.2], "optB88-vdW": [4.3, 4.2, 4.2], "spread": [0.0, 0.0, 0.0]}, "log10_rate_per_site_per_second_if_it_were_the_only_reaction": {"r²SCAN+rVV10": [1.8, 1.6, 1.5], "rev-vdW-DF2": [1.5, 1.4, 1.3], "optB88-vdW": [1.1, 1.1, 1.1], "spread": [0.7, 0.5, 0.4]}}, {"equation": "TiCl₄ → its products* (Ti–Cl parted)", "note": "No barrier was found on the path to its product. By r²SCAN+rVV10 at 150 °C its product mostly falls back, so its rate rests on the assumed further step, and would be higher if that is quicker.", "vibrations": "estimated", "log10_rate_per_site_per_second_if_it_were_the_only_reaction": {"r²SCAN+rVV10": [-0.8, -0.5, -0.3], "rev-vdW-DF2": [-0.8, -0.5, -0.3], "optB88-vdW": [-1.7, -1.2, -0.8], "spread": [0.9, 0.7, 0.5]}}]}}, "on_the_layer_with_one_molecule_missing": {"the_layer_alone": {"room_above_the_roomiest_site_Å": 4.9, "work_function_eV": 4.07, "dipole_e_Å": 0.94}, "binding": {"value": {"quantity": "adsorption energy of the whole precursor, which is negative where it binds", "eV": {"r²SCAN+rVV10": -3.43, "optB88-vdW": -2.93, "rev-vdW-DF2": -2.9}, "agreement": "The slab's 3 methods with dispersion agree on the sign, and span 0.53 eV, or 15% of r²SCAN+rVV10's value."}, "held_by": "bonding of its Ti to the face's Ru and bonding of its Cl to the face's Ru", "shortest_distances_Å": {"its Cl to the face's Ru": 2.43, "its Ti to the face's Ru": 2.29}, "height_of_its_Ti_above_the_undisturbed_layer's_highest_heavy_atom_Å": 0.0, "bader_charge_of_the_bound_molecule_e": -0.76}, "reactions": [{"sort": "scission of its Ti–Cl bond", "equation": "TiCl₄ → TiCl₃* + Cl*"}, {"sort": "the reaction of a pose as DFT relaxed it", "equation": "TiCl₄ → its products* (Ti–Cl parted)", "outcome": "A pose that the learned potential had reached from the gas, with springs keeping the precursor whole, reacted as DFT relaxed it. No barrier before that pose was searched for.", "values": [{"quantity": "reaction energy with all the products on the surface, from the layer and the gas apart", "eV": {"r²SCAN+rVV10": -3.6, "optB88-vdW": -2.97, "rev-vdW-DF2": -3.0}, "agreement": "The slab's 3 methods with dispersion agree on the sign, and span 0.63 eV, or 17% of r²SCAN+rVV10's value."}], "states": [{"state": "the products on the surface", "energy_eV": -3.6, "height_of_its_Ti_above_the_undisturbed_layer's_highest_heavy_atom_Å": -0.2, "bonded_neighbours_Å": {"Ti127": "Cl129 2.38, Cl130 2.38, Cl131 2.59, Cl128 2.68, Ru81 2.40, Ru85 2.40, Ru76 3.04, Ru90 3.08"}, "bader_charges_e": {"Ti127": 1.59}, "work_function_eV": 4.09, "dipole_e_Å": 0.89}], "positions_Å": {"the products on the surface": "Ru76 12.16 0.72 12.39; Ru77 9.44 0.74 12.30; Ru81 10.75 3.09 12.34; Ru82 8.12 3.12 12.28; Ru84 16.16 3.14 12.28; Ru85 13.55 3.10 12.37; Ru90 12.13 5.49 12.38; Ti127 12.13 3.09 14.31; Cl128 9.50 2.58 14.42; Cl129 12.32 0.79 14.91; Cl130 11.84 5.37 14.92; Cl131 14.69 3.39 14.56"}}], "not_searched": ["No further reaction was searched, since in the learned potential the precursor reacts freely with the face itself."], "note_on_the_rates": "The bound precursor hardly leaves at these temperatures, so its metal is taken up however slowly it then reacts.", "rates": {"celsius": [150, 250, 350], "gas_pressure_Pa": 10, "log10_collisions_with_a_site_per_second": [4.3, 4.2, 4.2], "the_whole_molecule": {"vibrations": "estimated", "entropy_of_adsorption_J_per_mol_K_at_250_C_and_1_bar": -183, "desorption": {"log10_prefactor_per_second_at_250_C": 17.5, "arrhenius_activation_energy_eV_at_250_C": {"r²SCAN+rVV10": 3.37, "rev-vdW-DF2": 2.84, "optB88-vdW": 2.87}, "log10_rate_constant_per_second": {"r²SCAN+rVV10": [-22.6, -14.9, -9.7], "rev-vdW-DF2": [-16.4, -9.9, -5.5], "optB88-vdW": [-16.7, -10.1, -5.7], "spread": [6.2, 5.0, 4.2]}}, "log10_share_of_sites_taken_if_it_did_not_react": {"r²SCAN+rVV10": [0.0, 0.0, 0.0], "rev-vdW-DF2": [0.0, 0.0, 0.0], "optB88-vdW": [0.0, 0.0, 0.0], "spread": [0.0, 0.0, 0.0]}}, "reactions": [{"equation": "TiCl₄ → TiCl₃* + Cl*"}, {"equation": "TiCl₄ → its products* (Ti–Cl parted)", "note": "No barrier was found on the path to its product, so its rate is an upper limit.", "vibrations": "estimated", "log10_chance_that_a_colliding_molecule_reacts_before_it_leaves": {"r²SCAN+rVV10": [0.0, 0.0, 0.0], "rev-vdW-DF2": [0.0, 0.0, 0.0], "optB88-vdW": [0.0, 0.0, 0.0], "spread": [0.0, 0.0, 0.0]}, "log10_rate_per_site_per_second_if_it_were_the_only_reaction": {"r²SCAN+rVV10": [4.3, 4.2, 4.2], "rev-vdW-DF2": [4.3, 4.2, 4.2], "optB88-vdW": [4.3, 4.2, 4.2], "spread": [0.0, 0.0, 0.0]}}]}}, "run_times": ["annealing of the layer with the learned potential PET-MAD and D3(BJ), 2 runs (126 to 139 atoms): 431 to 497 s each on 16 vCPUs (AMD EPYC).", "search for the precursor's poses on the layer with the learned potential PET-MAD and D3(BJ), 2 runs (131 to 144 atoms): 782 to 899 s each on 16 vCPUs (AMD EPYC).", "search for the precursor's reaction in the layer with the learned potential PET-MAD and D3(BJ), 2 runs (131 to 144 atoms): 2,522 to 2,972 s each on 16 vCPUs (AMD EPYC).", "r²SCAN+rVV10 relaxation of a molecule in the DFT code, with the learned potential PET-MAD choosing the steps (5 atoms): 19 s on 8 vCPUs (AMD EPYC).", "r²SCAN+rVV10 single point of a molecule in the DFT code, with a search for lower electronic states (5 atoms): 26 s on 8 vCPUs (AMD EPYC).", "r²SCAN+rVV10 relaxation, with the learned potential PET-MAD choosing the steps, 9 runs (126 to 144 atoms): 83 to 549 s each on 16 vCPUs (AMD EPYC, Intel Xeon).", "anneals by molecular dynamics, and relaxations with a learned potential, and not DFT, 5 runs (131 to 144 atoms): 135 to 225 s each on one shared H100.", "r²SCAN+rVV10 single point, with a search for lower electronic states, 10 runs (126 to 144 atoms): 1,245 to 6,624 s each on 16 vCPUs (AMD EPYC, Intel Xeon).", "r²SCAN+rVV10 search for a saddle in the DFT code, with the learned potential PET-MAD choosing the steps, 2 runs (131 to 144 atoms): 1,124 to 2,735 s each on 16 vCPUs (Intel Xeon).", "rev-vdW-DF2 single point, with a search for lower electronic states, 10 runs (126 to 144 atoms): 490 to 1,979 s each on 16 vCPUs (AMD EPYC, Intel Xeon).", "optB88-vdW single point, with a search for lower electronic states, 10 runs (126 to 144 atoms): 587 to 1,944 s each on 16 vCPUs (AMD EPYC, Intel Xeon).", "rev-vdW-DF2 single point of a molecule in the DFT code, with a search for lower electronic states (5 atoms): 15 s on 8 vCPUs (AMD EPYC).", "optB88-vdW single point of a molecule in the DFT code, with a search for lower electronic states (5 atoms): 17 s on 8 vCPUs (AMD EPYC)."]}